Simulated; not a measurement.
{"formula": "TiNb2P", "space_group": "Cmcm", "property": "optical response and colour of a metal", "method": {"name": "r²SCAN", "program": "dft", "known_error": "In our tests on 21 metals, its reflectance near 633 nm missed the measured one by 4 percentage points in the median, but by 19 to 28 in copper, TiN and AuAl₂, and in an earlier test by 38 in VN."}, "notes": ["The spectrum is that of independent particles, without local fields or spin–orbit coupling. The free electrons' damping isn't calculated, but taken as 0.1 eV. The transitions between bands are smeared by 0.1 eV, and their lifetimes, which would smooth peaks and dips, are left out.", "A reflectance is a flat surface's at normal incidence, and the colour is that of its mirror reflection in daylight. They and ε are means over polarisations. The film is free-standing and has that mean ε, and the sunlight is AM1.5G. The sphere is far smaller than the wavelength, and a value for a range is a mean over photon energy.", "The lowest plasmon is taken as the first energy at which ε₁ rises through zero with an ε₂ under 2, or under 5 if that zero is sharp. The strongest peak of energy loss can lie far higher. Over 8 eV ε₁ often grazes zero, so the plasmon can be many eV wide, and another zero could have counted. Its energy hasn't been tested against measurement."], "structure": {"cell": {"a": 3.426, "b": 9.601, "c": 7.976}, "sites": [["Ti", "4c", 0, 0.0439, 0.25], ["Nb", "8f", 0, 0.3559, 0.0541], ["P", "4c", 0, 0.7513, 0.25]], "relaxed_in": "r²SCAN", "starting_structure": "a calculated one from the Alexandria database"}, "values": {"unscreened_plasma_energy_of_free_electrons_eV": 3.6, "least_unscreened_plasma_energy_over_polarisations_eV": 3.52, "polarisation_of_plasmon_and_onset": "none, as they are those of the mean ε", "lowest_plasmon_eV": 20.29, "interband_onset_eV": null, "reflectance_percent": {"450 nm": 52, "550 nm": 56, "633 nm": 54, "650 nm": 54}, "permittivity_at_633_nm": {"ε1": 5.4, "ε2": 25}, "interband_ε2": {"0.5 eV": 41, "0.75 eV": 44, "1 eV": 37, "1.25 eV": 34, "1.5 eV": 32, "2 eV": 25, "3 eV": 19, "5 eV": 10}, "colour_CIELAB": {"L*": 79, "a*": -1, "b*": 3, "C*": 3}, "sunlight_absorbed_by_an_opaque_piece_percent": 43, "daylight_through_a_10_nm_film_percent": 18, "width_of_hyperbolic_range_eV": 0.0, "absorption_of_a_small_sphere_in_water_um2_per_um3": {"400 to 700 nm": 11, "700 to 1350 nm": 4.1}, "mean_interband_ε2_from_800_to_2500_nm": 38}, "ground_state": {"method": "r²SCAN", "program": "dft", "energy_above_hull_meV_per_atom": 56, "magnetic_order": "none"}, "notes_on_the_results": {"notes": ["The free electrons' plasma energy is 3.60 eV (3.5 along a, 3.5 along b and 3.8 along c). The mean ε₁ first rises through zero at 0.52 eV, but with an ε₂ of 51 that is too damped to count as a plasmon. The lowest zero that is sharp, or has little loss, is the plasmon at 20.29 eV.", "The mean ε₂ of the transitions between bands is already over 1 at 0.3 eV, the lowest energy that is looked at, so no onset is given. A clear window, in which it stays under 1 just above the plasmon, is looked for only where the plasmon lies under 5 eV.", "At 633 nm, depending on the polarisation, it reflects 56% along a, 57% along b and 50% along c, a contrast of 8 points by the unrounded values.", "The absorption of a small sphere of it in water has no strong, clear peak between 0.5 and 5 eV, but rises to 53 μm² per μm³ by 5 eV. The sphere's plasmon needs ε₁ near −3.5 and a small ε₂.", "From 2.95 eV to 3.91 eV, ε₁ is negative for one polarisation and positive for another, and that is the widest of several such stretches. But to count as hyperbolic it has to be larger in size than ε₂ in both, and no such range is 0.05 eV wide. Within that stretch it comes nearest at 3.78 eV, where ε is 0.24 + 18i along a, −1.9 + 16i along b and 2.0 + 16i along c."]}, "run_times": {"this_property": ["r²SCAN single point with independent-particle optics (8 atoms, 432 k-points, 216-point k-mesh for the optics, 114 bands, k·p interpolation between the k-points): 37 s on 4 vCPUs (AMD EPYC)."]}}